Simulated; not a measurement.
{"formula": "Ba7CuAu4", "space_group": "Cm", "property": "Mössbauer parameters", "of": {"nucleus": "197Au"}, "method": {"name": "r²SCAN", "program": "dft", "known_error": "Those of linear gold(I) were 11 to 38% too small, and those of square-planar gold(III) up to 1.9 mm/s off, most of all where the measured one is near zero."}, "notes": ["Spin–orbit coupling is left out, which can move the gradients at and beside Au. In our tests it moved some heavy elements' by next to nothing, and Bi's in Bi₂Se₃ by over half.", "Where the asymmetry is near 1, the signs and Vzz's axis say little.", "The line was fitted to shifts from −1.47 to +2.45 mm/s, so one outside that range may be further off."], "structure": {"cell": {"a": 15.513, "b": 4.582, "c": 14.067, "beta": 104.02}, "sites": [["Ba", "2a", 0, 0, 0], ["Ba", "2a", 0.0805, 0, 0.5662], ["Ba", "2a", 0.3009, 0, 0.4254], ["Ba", "2a", 0.3861, 0, 0.7338], ["Ba", "2a", 0.5418, 0, 0.2816], ["Ba", "2a", 0.6941, 0, 0.8329], ["Ba", "2a", 0.779, 0, 0.1405], ["Cu", "2a", 0.1571, 0, 0.2073], ["Au", "2a", 0.0401, 0, 0.7832], ["Au", "2a", 0.3386, 0, 0.9687], ["Au", "2a", 0.7419, 0, 0.5981], ["Au", "2a", 0.9241, 0, 0.3571]], "relaxed_in": "r²SCAN", "starting_structure": "a calculated one from the Alexandria database"}, "values": {"sites": {"Au1": {"isomer_shift_mm_per_s": null, "quadrupole_splitting_mm_per_s": 0.41, "Vzz_1e21_V_per_m2": 3.43, "asymmetry": 0.93, "Vzz_axis": "at 48° to its shortest bond (to Ba)"}, "Au2": {"isomer_shift_mm_per_s": null, "quadrupole_splitting_mm_per_s": -1.1, "Vzz_1e21_V_per_m2": -10.1, "asymmetry": 0.44, "Vzz_axis": "at 87° to its shortest bond (to Ba)"}, "Au3": {"isomer_shift_mm_per_s": null, "quadrupole_splitting_mm_per_s": -1.12, "Vzz_1e21_V_per_m2": -10.3, "asymmetry": 0.39, "Vzz_axis": "at 87° to its shortest bond (to Ba)"}, "Au4": {"isomer_shift_mm_per_s": null, "quadrupole_splitting_mm_per_s": -0.82, "Vzz_1e21_V_per_m2": -7.69, "asymmetry": 0.26, "Vzz_axis": "towards a neighbouring Ba"}}}, "ground_state": {"method": "r²SCAN", "program": "dft", "energy_above_hull_meV_per_atom": 46, "magnetic_order": "none"}, "notes_on_the_results": {"notes": ["The parameters are for atoms at rest. Velocities are for the γ ray of 77.3 keV. The splitting has the sign of eQVzz, for the ground level's tabulated quadrupole moment Q of +547 mb (Stone, IAEA, INDC(NDS)-0833, 2021). A site's number counts its element's sites in the structure's order.", "At Au1 the isomer shift comes out as +8.95 mm/s.", "At Au2 the isomer shift comes out as +7.42 mm/s.", "At Au3 the isomer shift comes out as +7.42 mm/s.", "At Au4 the isomer shift comes out as +8.78 mm/s.", "By Löwdin's projections in the DFT code, Au2's d orbitals hold 9.73 electrons, and dxy + dx²−y² − (dxz + dyz)/2 − dz² is −0.01, with z along the axis of Vzz; Au3's d orbitals hold 9.73 electrons, and dxy + dx²−y² − (dxz + dyz)/2 − dz² is −0.01, with z along the axis of Vzz; Au4's d orbitals hold 9.70 electrons, and dxy + dx²−y² − (dxz + dyz)/2 − dz² is 0.00, with z along the axis of Vzz. These counts move charge from anions to cations, so they compare only between sites with like neighbours, and to about 0.03 electron. A positive imbalance makes Vzz more positive, but uneven p orbitals, which aren't counted, often outweigh it.", "The isomer shift is against a source in Pt, from the density at the nucleus by a straight line that is fitted to the measured shifts of 12 sites. It misses those by nearly a fifth of their range, so the shift isn't given as a value."]}, "run_times": {"this_property": ["r²SCAN single point with electric field gradients (12 atoms, 432 k-points): 55 s on 16 vCPUs (Intel Xeon).", "r²SCAN single point with electric field gradients on a coarser k-mesh as a check (12 atoms, 225 k-points): 65 s on 4 vCPUs (Intel Xeon).", "r²SCAN single point (12 atoms, 225 k-points): 54 s on 16 vCPUs (AMD EPYC).", "Together these used 33 vCPU-minutes."]}}